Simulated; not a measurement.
{"formula": "LiCuCdF6", "space_group": "P-31c", "property": "band gap", "method": {"name": "HSE06, without phonons or spin–orbit coupling", "program": "dft", "known_error": "In our tests on 44 magnetic insulators of 3d metals, HSE06 missed the measured gap, mostly an edge of absorption, by 0.7 eV on average, and was usually too wide."}, "notes": ["HSE06's band edges were sought on its k-mesh, at points where the ground state's bands lie at or near their edges, and where its own levels pointed to a narrower gap. So a place that symmetry doesn't fix is usually taken from those bands, and is only rough.", "Excitations within a partly filled d shell can absorb light far below this gap.", "Coordinates of k are in the reciprocal axes of the conventional cell.", "The remaining notes are on the crystal's structure and ground state.", "r²SCAN can choose the wrong magnetic order, or give one to a crystal that really has none."], "structure": {"cell": {"a": 5.038, "c": 9.539}, "sites": [["Li", "2c", "1/3", "2/3", 0.25], ["Cu", "2d", "2/3", "1/3", 0.25], ["Cd", "2b", 0, 0, 0], ["F", "12i", 0.0153, 0.3653, 0.6387]], "relaxed_in": "r²SCAN", "starting_structure": "a calculated one from the Alexandria database"}, "values": {"band_gap_eV": 3.78, "gap_type": "indirect, but nearly direct", "valence_top_at": "near k = (0.34, 0.32, 0.18)", "conduction_bottom_at": "L", "least_direct_gap_eV": 3.8, "least_direct_gap_at": "near k = (0.34, 0.32, 0.18)"}, "ground_state": {"method": "r²SCAN", "program": "dft", "energy_above_hull_meV_per_atom": 0, "band_gap_eV": 2.01, "magnetic_order": "antiferromagnetic"}, "run_times": {"this_property": ["HSE06 single point with band energies (18 atoms, 48 k-points, bands at 3 k-points, spin-polarised): 2.2 min on 16 vCPUs (Intel Xeon)."]}}